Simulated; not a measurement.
{"formula": "Mg2AgAl", "space_group": "Pmmm", "property": "electric field gradients and quadrupole couplings", "method": {"name": "r²SCAN", "program": "dft", "known_error": "In our tests on 74 crystals, 83 quadrupole couplings of various elements lay typically 10% from the measured ones, and within 25% four times in five, though small ones can be far off."}, "notes": ["The gradients are for atoms at rest. Vzz is the tensor's principal value of largest size. A coupling is the size of eQVzz/h, for the isotope's tabulated quadrupole moment Q (Stone, IAEA, INDC(NDS)-0833, 2021)."], "caution": "Some of these results are doubtful; see the notes after them.", "values": {"sites": {"Mg": {"Vzz_1e21_V_per_m2": -0.3, "asymmetry": 0.9, "isotope": "25Mg", "quadrupole_coupling_size_MHz": 1.44, "highest_NQR_line_MHz": 0.386}, "Ag": {"Vzz_1e21_V_per_m2": 2.85, "asymmetry": 0.11}, "Al": {"Vzz_1e21_V_per_m2": -0.29, "asymmetry": 0.49, "Vzz_axis": "along c (towards a neighbouring Ag)", "isotope": "27Al", "quadrupole_coupling_size_MHz": 1.03, "highest_NQR_line_MHz": 0.296}}}, "structure": {"cell": {"a": 3.175, "b": 3.777, "c": 6.169}, "sites": [["Mg", "2q", 0, 0, 0.244], ["Ag", "1f", 0.5, 0.5, 0], ["Al", "1h", 0.5, 0.5, 0.5]], "relaxed_in": "r²SCAN", "starting_structure": "a calculated one from the Alexandria database"}, "ground_state": {"method": "r²SCAN", "program": "dft", "energy_above_hull_meV_per_atom": 67, "magnetic_order": "none"}, "notes_on_the_results": {"notes": ["At Al, a coarser mesh of k-points changes the gradient by 5%.", "By Löwdin's projections, Al's p orbital along the axis of Vzz holds 1.13 electrons, and the two across it 0.98 each on average. These counts move charge from anions to cations, so they compare only between sites with like neighbours, and to about 0.03 electron. In our tests an imbalance of under 0.2 electron followed the gradient poorly.", "At Mg and Ag, a coarser mesh of k-points may change the gradient by up to a quarter, or by 0.04 × 10²¹ V/m² where it is small.", "Where the asymmetry is near 1, Vzz's sign and axis say little.", "The remaining notes are on the crystal's structure and ground state.", "Another structure of this formula, one from Alexandria in space group Cmcm, lies 51 meV per atom below the crystal."]}, "run_times": {"this_property": ["r²SCAN single point with electric field gradients, 2 runs (4 atoms): 7 s (5,320 k-points) and 12 s (13,520 k-points) on 16 vCPUs (Intel Xeon).", "r²SCAN single point (4 atoms, 2,816 k-points): 23 s on 4 vCPUs (Intel Xeon).", "Together these used 6.6 vCPU-minutes."]}}